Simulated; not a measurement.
{"formula": "W2O2Te3Se4Cl8", "space_group": "Cc", "property": "band gap and magnetic moments under pressure", "method": {"name": "r²SCAN+U+rVV10 (U = 3 eV on W), from cells of slightly less and more volume with the shape and atoms relaxed, at 0 K", "program": "dft", "known_error": "In our tests of r²SCAN on nine mostly stiff crystals without moments, the gap's dE/d ln V was on average 1.0 eV from the measured one and its dE/dP 7 meV per GPa, though a soft crystal's error per GPa can be many times that, and those tests say nothing of a magnet's slopes."}, "notes": ["Its molecules, chains or layers are only weakly bound to one another, so the modulus, and any slope per GPa, is rough.", "The slopes leave out spin–orbit coupling, which can change them.", "The remaining notes are on the crystal's structure and ground state.", "The magnetic orders were compared without spin–orbit coupling, which is strong on W, and can change which is lowest.", "r²SCAN+U+rVV10 can choose the wrong magnetic order, or give one to a crystal that really has none.", "A U can give moments to a compound with one d electron that really has none, as it does the metal SrVO₃, and VO₂, whose ions really pair."], "caution": "The crystal's structure or ground state is in some doubt; see the notes after the results.", "values": {"gap_slope_with_pressure_meV_per_GPa": -211, "gap_slope_with_log_volume_eV": 4.2, "least_direct_gap_slope_with_log_volume_eV": 4.21, "log_moment_slope_with_log_volume": 0.1, "hydrostatic_bulk_modulus_GPa": 19.9}, "structure": {"cell": {"a": 12.016, "b": 10.734, "c": 15.437, "beta": 100.83}, "sites": [["W", "4a", 0, 0.0139, 0], ["W", "4a", 0.01, 0.0161, 0.7512], ["O", "4a", 0.0048, 0.0017, 0.1136], ["O", "4a", 0.0062, 0.026, 0.8638], ["Te", "4a", 0.0067, 0.4106, 0.86], ["Te", "4a", 0.061, 0.3582, 0.1643], ["Te", "4a", 0.4472, 0.1402, 0.0549], ["Se", "4a", 0.1411, 0.4582, 0.5839], ["Se", "4a", 0.1447, 0.4343, 0.3232], ["Se", "4a", 0.3647, 0.0609, 0.8964], ["Se", "4a", 0.3678, 0.0416, 0.6369], ["Cl", "4a", 0.1114, 0.1682, 0.4913], ["Cl", "4a", 0.1249, 0.1912, 0.7408], ["Cl", "4a", 0.1632, 0.1475, 0.0171], ["Cl", "4a", 0.173, 0.1084, 0.2623], ["Cl", "4a", 0.3369, 0.3921, 0.9554], ["Cl", "4a", 0.348, 0.3547, 0.2006], ["Cl", "4a", 0.3844, 0.3075, 0.4746], ["Cl", "4a", 0.397, 0.3318, 0.7272]], "relaxed_in": "r²SCAN+U+rVV10 (U = 3 eV on W)", "starting_structure": "a measured one from the Crystallography Open Database"}, "ground_state": {"method": "r²SCAN+U+rVV10", "program": "dft", "energy_above_hull_meV_per_atom": 0, "band_gap_eV": 1.04, "band_gap_with_spin_orbit_eV": 0.93, "magnetic_order": "ferromagnetic", "kind_of_order_is_decided_in_this_method": false}, "notes_on_the_results": {"notes": ["With 2% less and more volume (steps of 0.02 in ln V), and the shape and atoms relaxed, in the same magnetic order, the pressure changes by +0.43 and −0.37 GPa, which is a bulk modulus of 19.9 GPa. Each 1% of volume changes a by 0.49%, b by 0.39% and c by 0.15%, and the angles too.", "The r²SCAN+U+rVV10 gap changes by −85 meV when squeezed and by +83 meV when stretched, so dE/d ln V is 4.20 eV and dE/dP is −210.7 meV per GPa.", "The gap stays direct, so the least direct gap has nearly the same slope.", "The integral of the spin density's size, which is 0.13 μB per atom, changes by −0.20% when squeezed and by +0.19% when stretched, so d ln m/d ln V is 0.10. The net moment doesn't change.", "The remaining notes are on the crystal's structure and ground state.", "The magnetic order is undecided, since the lowest states are too close to rank with confidence.", "The gap depends on the order: in r²SCAN+U+rVV10 and on the same k-points, another state, with opposed spins and no net moment, has a gap that is 0.07 eV wider.", "The ground state's band edges weren't searched for again with spin–orbit coupling, so its gap with that may be too wide.", "The gap in r²SCAN+U+rVV10 may be too narrow, but a U on Mo or W can also open a gap in a crystal that is really a metal."]}, "run_times": {"this_property": ["r²SCAN+U+rVV10 relaxation in a fixed cell, 7 runs (38 atoms, 48 k-points, spin-polarised): from 83 s (1 step) to 11 min (8 steps) on 16 vCPUs, summing to 42 min.", "r²SCAN+U+rVV10 single point with band energies, 3 runs (38 atoms, 48 k-points, bands at 33 k-points, spin-polarised): 3.7 to 3.8 min each on 16 vCPUs (Intel Xeon), summing to 11 min.", "Together these used 14 vCPU-hours."]}}